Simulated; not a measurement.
{"series": "Quadrupole couplings: single H atoms in oxygen vacancies in amorphous In–Ga–Zn oxides with In:Zn = 1:1", "what_changes": "Ga's share of the cations, and the rate of cooling where the members' names differ in it", "about": "These values are gathered from the members' own records, and the series may have further members that aren't given here. A pair of members is compared in the methods that have both. The methods disagree on it if two put it in opposite orders, each by more than any stated margin, and it's otherwise too close to tell if one is within that margin. Signs are counted likewise. A percentage is null where the mean size is within the margin. Agreement between methods doesn't show that they're right.", "quantities": [{"quantity": "the mean over a film of the size of ²H's C_Q at an H on metal at charge +1, in MHz", "methods_and_checks": ["Plane-wave PAW DFT in VASP 6.6.1, with the potentials In_d, Ga_d_GW, Zn, O and H, at 450 eV, in a periodic amorphous cell of about 72 metal atoms, made self-consistent at the one k-point (¼, ¼, ¼). Each run begins with a rough one in PBEsol, which in a charged cell gives a BRMIX warning, as it starts from neutral atoms. Every run is a single point at a structure that r²SCAN relaxed in our DFT code, in a cell that a learned potential had quenched. A defect's structure is a minimum from a search about one site. It needn't be the lowest there, nor its charge the stable one. The cell has one defect for about 100 O, and a uniform background cancels any charge. Its O are matched to the perfect film's by the least movement, which also names any vacant site, and a distance from the defect is from the nearest of that site and its H. r²SCAN and LAK are meta-GGAs, and HSE06 is a screened hybrid. A quadrupole coupling, as NMR sees it, is C_Q = eQV_zz/h, where V_zz is the largest principal value in size of the electric field gradient at the nucleus, with the atoms at rest and no spin. η is that tensor's asymmetry, from 0 to 1, and near 1 the sign of C_Q means little. Q is 2.85783 for ²H, −25.58 for ¹⁷O, 772 for ¹¹⁵In, 107 for ⁷¹Ga and 122 for ⁶⁷Zn, in mb (Pyykkö, Mol. Phys. 116, 1328, 2018), the last good to 8%. The cores are frozen, so their polarisation is left out. The atoms described are any H, any hydroxyl's O, the nearest metal to any H on metal and, where electrons are trapped, the nearby metal or pair of metals whose spheres gain most s electrons in r²SCAN. Beside an H, those must also match the metals that hold the electrons in our DFT code. If that leaves no O or no metal, the most changed one is added, which is that within 4 Å whose 1s level the defect moves most, up or down. In, Ga and Zn count as bonded to O within 2.65, 2.35 and 2.5 Å, and to H within 2.45, 2.2 and 2.25, and H to O within 1.3. Against PySCF's r²SCAN with all electrons in 11 small molecules, the gradients at In, Ga and Zn were on average 10 to 12% too small with the usual potentials, and 2 to 4% with semicore ones, which free the next s and p shells. With either they were about 4% too small at O, and 3% too large at H. In four cells of amorphous InGaZnO₄, semicore potentials raised In's by 10%, Ga's by 9% and Zn's by 4%. No value here is corrected for that. In five defects' cells with the usual potentials, a cutoff of 600 eV or four k-points moved an element's in r²SCAN by under 1% on average. No larger cell was tried, and no second code has repeated a film. Against seven measured couplings of Zn, Ga and O in crystalline oxides and hydroxides, r²SCAN's median miss was 20%, which misses our bar of 15%, LAK's 20% and HSE06's 18%. r²SCAN's were 20 to 26% too small at three Ga, 43% at the one Zn, and up to 17% too large at three O. With semicore potentials, which we tried afterwards, its median miss was 18%. We found none at In or H, or in a film. Sites with no such form, which can be most of them, give no value. Two sites that lead to one form count once, and a quantity is over those that have it in all its methods. The methods share their atoms, so they can agree on a difference that is only the sample's scatter."], "members": [{"member": "In:Ga:Zn = 1:0:1, cooled at 10 K/ps", "note": "Over 21 values, with a standard error of about 0.003. In 5, the form leaves a lasting rearrangement of the film. In 1, the form lies over another that a wider search found at its site. In 1, the form relaxes to another structure in HSE06.", "r²SCAN": 0.047, "LAK": 0.048, "HSE06": 0.049}, {"member": "In:Ga:Zn = 2:1:2, cooled at 10 K/ps", "note": "Over 21 values, with a standard error of about 0.004. In 4, the form leaves a lasting rearrangement of the film. In 1, the form lies over another that a wider search found at its site.", "r²SCAN": 0.061, "LAK": 0.064, "HSE06": 0.063}, {"member": "In:Ga:Zn = 1:1:1, cooled at 10 K/ps", "note": "Over 48 values, with a standard error of about 0.002. In 10, the form leaves a lasting rearrangement of the film. In 4, the form lies over another that a wider search found at its site. In 2, the form relaxes to another structure in HSE06.", "r²SCAN": 0.056, "LAK": 0.058, "HSE06": 0.058}, {"member": "In:Ga:Zn = 1:2:1, cooled at 10 K/ps", "note": "Over 24 values, with a standard error of about 0.003. In 7, the form leaves a lasting rearrangement of the film. In 2, the form lies over another that a wider search found at its site.", "r²SCAN": 0.068, "LAK": 0.071, "HSE06": 0.07}, {"member": "In:Ga:Zn = 1:4:1, cooled at 10 K/ps", "note": "Over 24 values, with a standard error of about 0.003. In 1, the form leaves a lasting rearrangement of the film.", "r²SCAN": 0.073, "LAK": 0.075, "HSE06": 0.075}], "agreement": {"margin": 0.005, "all methods": {"on_each_member's_sign": {"agree": 5, "disagree": 0}, "on_each_pair's_order": {"agree": 8, "disagree": 0, "too_close_to_tell": 2}}, "LAK against r²SCAN": {"on_each_member's_sign": {"agree": 5, "disagree": 0}, "on_each_pair's_order": {"agree": 8, "disagree": 0, "too_close_to_tell": 2}, "mean_difference": 0.0022, "mean_absolute_difference_as_percent_of_the_mean_size": 3.6, "mean_absolute_difference_in_changes_between_members_as_percent_of_their_mean_size": 7.8}, "HSE06 against r²SCAN": {"on_each_member's_sign": {"agree": 5, "disagree": 0}, "on_each_pair's_order": {"agree": 8, "disagree": 0, "too_close_to_tell": 2}, "mean_difference": 0.002, "mean_absolute_difference_as_percent_of_the_mean_size": 3.3, "mean_absolute_difference_in_changes_between_members_as_percent_of_their_mean_size": 0.0}}}, {"quantity": "the mean over a film of the size of ²H's C_Q at an H on metal at charge −1 (with two electrons trapped on metals), in MHz", "methods_and_checks": ["Plane-wave PAW DFT in VASP 6.6.1, with the potentials In_d, Ga_d_GW, Zn, O and H, at 450 eV, in a periodic amorphous cell of about 72 metal atoms, made self-consistent at the one k-point (¼, ¼, ¼). Each run begins with a rough one in PBEsol, which in a charged cell gives a BRMIX warning, as it starts from neutral atoms. Every run is a single point at a structure that r²SCAN relaxed in our DFT code, in a cell that a learned potential had quenched. A defect's structure is a minimum from a search about one site. It needn't be the lowest there, nor its charge the stable one. The cell has one defect for about 100 O, and a uniform background cancels any charge. Its O are matched to the perfect film's by the least movement, which also names any vacant site, and a distance from the defect is from the nearest of that site and its H. r²SCAN and LAK are meta-GGAs, and HSE06 is a screened hybrid. A quadrupole coupling, as NMR sees it, is C_Q = eQV_zz/h, where V_zz is the largest principal value in size of the electric field gradient at the nucleus, with the atoms at rest and no spin. η is that tensor's asymmetry, from 0 to 1, and near 1 the sign of C_Q means little. Q is 2.85783 for ²H, −25.58 for ¹⁷O, 772 for ¹¹⁵In, 107 for ⁷¹Ga and 122 for ⁶⁷Zn, in mb (Pyykkö, Mol. Phys. 116, 1328, 2018), the last good to 8%. The cores are frozen, so their polarisation is left out. The atoms described are any H, any hydroxyl's O, the nearest metal to any H on metal and, where electrons are trapped, the nearby metal or pair of metals whose spheres gain most s electrons in r²SCAN. Beside an H, those must also match the metals that hold the electrons in our DFT code. If that leaves no O or no metal, the most changed one is added, which is that within 4 Å whose 1s level the defect moves most, up or down. In, Ga and Zn count as bonded to O within 2.65, 2.35 and 2.5 Å, and to H within 2.45, 2.2 and 2.25, and H to O within 1.3. Against PySCF's r²SCAN with all electrons in 11 small molecules, the gradients at In, Ga and Zn were on average 10 to 12% too small with the usual potentials, and 2 to 4% with semicore ones, which free the next s and p shells. With either they were about 4% too small at O, and 3% too large at H. In four cells of amorphous InGaZnO₄, semicore potentials raised In's by 10%, Ga's by 9% and Zn's by 4%. No value here is corrected for that. In five defects' cells with the usual potentials, a cutoff of 600 eV or four k-points moved an element's in r²SCAN by under 1% on average. No larger cell was tried, and no second code has repeated a film. Against seven measured couplings of Zn, Ga and O in crystalline oxides and hydroxides, r²SCAN's median miss was 20%, which misses our bar of 15%, LAK's 20% and HSE06's 18%. r²SCAN's were 20 to 26% too small at three Ga, 43% at the one Zn, and up to 17% too large at three O. With semicore potentials, which we tried afterwards, its median miss was 18%. We found none at In or H, or in a film. Sites with no such form, which can be most of them, give no value. Two sites that lead to one form count once, and a quantity is over those that have it in all its methods. The methods share their atoms, so they can agree on a difference that is only the sample's scatter."], "members": [{"member": "In:Ga:Zn = 1:0:1, cooled at 10 K/ps", "note": "Over 18 values, with a standard error of about 0.003. In 17, the form is shallow in r²SCAN, and may ionise in a larger cell. In 18, the form is of a sort that in HSE06 is almost never as stable as charge +1, except in Ga-rich films with no In. In 2, the form relaxes to another structure in HSE06. In 8, the form lies over another that a wider search found at its site.", "r²SCAN": 0.056, "LAK": 0.058, "HSE06": 0.058}, {"member": "In:Ga:Zn = 2:1:2, cooled at 10 K/ps", "note": "Over 25 values, with a standard error of about 0.004. In 25, the form is of a sort that in HSE06 is almost never as stable as charge +1, except in Ga-rich films with no In. In 18, the form is shallow in r²SCAN, and may ionise in a larger cell. In 5, the form leaves a lasting rearrangement of the film. In 12, the form lies over another that a wider search found at its site. In 1, the form relaxes to another structure in HSE06.", "r²SCAN": 0.062, "LAK": 0.064, "HSE06": 0.064}, {"member": "In:Ga:Zn = 1:1:1, cooled at 10 K/ps", "note": "Over 66 values, with a standard error of about 0.002. In 13, the form leaves a lasting rearrangement of the film. In 44, the form lies over another that a wider search found at its site. In 66, the form is of a sort that in HSE06 is almost never as stable as charge +1, except in Ga-rich films with no In. In 36, the form is shallow in r²SCAN, and may ionise in a larger cell. In 2, the form relaxes to another structure in HSE06.", "r²SCAN": 0.066, "LAK": 0.068, "HSE06": 0.067}, {"member": "In:Ga:Zn = 1:2:1, cooled at 10 K/ps", "note": "Over 28 values, with a standard error of about 0.003. In 28, the form is of a sort that in HSE06 is almost never as stable as charge +1, except in Ga-rich films with no In. In 7, the form leaves a lasting rearrangement of the film. In 13, the form lies over another that a wider search found at its site. In 9, the form is shallow in r²SCAN, and may ionise in a larger cell. In 1, the form relaxes to another structure in HSE06.", "r²SCAN": 0.069, "LAK": 0.071, "HSE06": 0.07}, {"member": "In:Ga:Zn = 1:4:1, cooled at 10 K/ps", "note": "Over 26 values, with a standard error of about 0.004. In 13, the form lies over another that a wider search found at its site. In 26, the form is of a sort that in HSE06 is almost never as stable as charge +1, except in Ga-rich films with no In. In 4, the form leaves a lasting rearrangement of the film. In 6, the form is shallow in r²SCAN, and may ionise in a larger cell.", "r²SCAN": 0.071, "LAK": 0.073, "HSE06": 0.072}], "agreement": {"margin": 0.005, "all methods": {"on_each_member's_sign": {"agree": 5, "disagree": 0}, "on_each_pair's_order": {"agree": 6, "disagree": 0, "too_close_to_tell": 4}}, "LAK against r²SCAN": {"on_each_member's_sign": {"agree": 5, "disagree": 0}, "on_each_pair's_order": {"agree": 6, "disagree": 0, "too_close_to_tell": 4}, "mean_difference": 0.002, "mean_absolute_difference_as_percent_of_the_mean_size": 3.1, "mean_absolute_difference_in_changes_between_members_as_percent_of_their_mean_size": 0.0}, "HSE06 against r²SCAN": {"on_each_member's_sign": {"agree": 5, "disagree": 0}, "on_each_pair's_order": {"agree": 6, "disagree": 0, "too_close_to_tell": 4}, "mean_difference": 0.0014, "mean_absolute_difference_as_percent_of_the_mean_size": 2.2, "mean_absolute_difference_in_changes_between_members_as_percent_of_their_mean_size": 8.1}}}, {"quantity": "the mean over a film of the size of ¹¹⁵In's C_Q at a metal with a share of the trapped electrons at charge −1 (with two electrons trapped on metals), in MHz", "methods_and_checks": ["Plane-wave PAW DFT in VASP 6.6.1, with the potentials In_d, Ga_d_GW, Zn, O and H, at 450 eV, in a periodic amorphous cell of about 72 metal atoms, made self-consistent at the one k-point (¼, ¼, ¼). Each run begins with a rough one in PBEsol, which in a charged cell gives a BRMIX warning, as it starts from neutral atoms. Every run is a single point at a structure that r²SCAN relaxed in our DFT code, in a cell that a learned potential had quenched. A defect's structure is a minimum from a search about one site. It needn't be the lowest there, nor its charge the stable one. The cell has one defect for about 100 O, and a uniform background cancels any charge. Its O are matched to the perfect film's by the least movement, which also names any vacant site, and a distance from the defect is from the nearest of that site and its H. r²SCAN and LAK are meta-GGAs, and HSE06 is a screened hybrid. A quadrupole coupling, as NMR sees it, is C_Q = eQV_zz/h, where V_zz is the largest principal value in size of the electric field gradient at the nucleus, with the atoms at rest and no spin. η is that tensor's asymmetry, from 0 to 1, and near 1 the sign of C_Q means little. Q is 2.85783 for ²H, −25.58 for ¹⁷O, 772 for ¹¹⁵In, 107 for ⁷¹Ga and 122 for ⁶⁷Zn, in mb (Pyykkö, Mol. Phys. 116, 1328, 2018), the last good to 8%. The cores are frozen, so their polarisation is left out. The atoms described are any H, any hydroxyl's O, the nearest metal to any H on metal and, where electrons are trapped, the nearby metal or pair of metals whose spheres gain most s electrons in r²SCAN. Beside an H, those must also match the metals that hold the electrons in our DFT code. If that leaves no O or no metal, the most changed one is added, which is that within 4 Å whose 1s level the defect moves most, up or down. In, Ga and Zn count as bonded to O within 2.65, 2.35 and 2.5 Å, and to H within 2.45, 2.2 and 2.25, and H to O within 1.3. Against PySCF's r²SCAN with all electrons in 11 small molecules, the gradients at In, Ga and Zn were on average 10 to 12% too small with the usual potentials, and 2 to 4% with semicore ones, which free the next s and p shells. With either they were about 4% too small at O, and 3% too large at H. In four cells of amorphous InGaZnO₄, semicore potentials raised In's by 10%, Ga's by 9% and Zn's by 4%. No value here is corrected for that. In five defects' cells with the usual potentials, a cutoff of 600 eV or four k-points moved an element's in r²SCAN by under 1% on average. No larger cell was tried, and no second code has repeated a film. Against seven measured couplings of Zn, Ga and O in crystalline oxides and hydroxides, r²SCAN's median miss was 20%, which misses our bar of 15%, LAK's 20% and HSE06's 18%. r²SCAN's were 20 to 26% too small at three Ga, 43% at the one Zn, and up to 17% too large at three O. With semicore potentials, which we tried afterwards, its median miss was 18%. We found none at In or H, or in a film. Sites with no such form, which can be most of them, give no value. Two sites that lead to one form count once, and a quantity is over those that have it in all its methods. The methods share their atoms, so they can agree on a difference that is only the sample's scatter."], "members": [{"member": "In:Ga:Zn = 1:0:1, cooled at 10 K/ps", "note": "Over 20 values, with a standard error of about 27. In 19, the form is shallow in r²SCAN, and may ionise in a larger cell. In 20, the form is of a sort that in HSE06 is almost never as stable as charge +1, except in Ga-rich films with no In. In 3, the form relaxes to another structure in HSE06. In 8, the form lies over another that a wider search found at its site.", "r²SCAN": 263.0, "LAK": 273.0, "HSE06": 282.0}, {"member": "In:Ga:Zn = 2:1:2, cooled at 10 K/ps", "note": "Over 28 values, with a standard error of about 17. In 28, the form is of a sort that in HSE06 is almost never as stable as charge +1, except in Ga-rich films with no In. In 18, the form is shallow in r²SCAN, and may ionise in a larger cell. In 4, the form leaves a lasting rearrangement of the film. In 13, the form lies over another that a wider search found at its site. In 1, the form relaxes to another structure in HSE06.", "r²SCAN": 258.0, "LAK": 267.0, "HSE06": 276.0}, {"member": "In:Ga:Zn = 1:1:1, cooled at 10 K/ps", "note": "Over 50 values, with a standard error of about 15. In 31, the form is shallow in r²SCAN, and may ionise in a larger cell. In 50, the form is of a sort that in HSE06 is almost never as stable as charge +1, except in Ga-rich films with no In. In 30, the form lies over another that a wider search found at its site. In 9, the form leaves a lasting rearrangement of the film. In 3, the form relaxes to another structure in HSE06.", "r²SCAN": 275.0, "LAK": 284.0, "HSE06": 293.0}, {"member": "In:Ga:Zn = 1:2:1, cooled at 10 K/ps", "note": "Over 22 values, with a standard error of about 18. In 22, the form is of a sort that in HSE06 is almost never as stable as charge +1, except in Ga-rich films with no In. In 6, the form leaves a lasting rearrangement of the film. In 12, the form lies over another that a wider search found at its site. In 6, the form is shallow in r²SCAN, and may ionise in a larger cell. In 1, the form relaxes to another structure in HSE06.", "r²SCAN": 311.0, "LAK": 320.0, "HSE06": 330.0}, {"member": "In:Ga:Zn = 1:4:1, cooled at 10 K/ps", "note": "Over 11 values, with a standard error of about 37. In 6, the form lies over another that a wider search found at its site. In 11, the form is of a sort that in HSE06 is almost never as stable as charge +1, except in Ga-rich films with no In. In 1, the form leaves a lasting rearrangement of the film. In 2, the form is shallow in r²SCAN, and may ionise in a larger cell.", "r²SCAN": 262.0, "LAK": 270.0, "HSE06": 277.0}], "agreement": {"margin": 52.0, "all methods": {"on_each_member's_sign": {"agree": 5, "disagree": 0}, "on_each_pair's_order": {"agree": 1, "disagree": 0, "too_close_to_tell": 9}}, "LAK against r²SCAN": {"on_each_member's_sign": {"agree": 5, "disagree": 0}, "on_each_pair's_order": {"agree": 1, "disagree": 0, "too_close_to_tell": 9}, "mean_difference": 9.0, "mean_absolute_difference_as_percent_of_the_mean_size": 3.3, "mean_absolute_difference_in_changes_between_members_as_percent_of_their_mean_size": null}, "HSE06 against r²SCAN": {"on_each_member's_sign": {"agree": 5, "disagree": 0}, "on_each_pair's_order": {"agree": 1, "disagree": 0, "too_close_to_tell": 9}, "mean_difference": 17.8, "mean_absolute_difference_as_percent_of_the_mean_size": 6.5, "mean_absolute_difference_in_changes_between_members_as_percent_of_their_mean_size": null}}}, {"quantity": "the mean over a film of the size of ¹¹⁵In's C_Q at the nearest metal to an H on metal at charge +1, in MHz", "methods_and_checks": ["Plane-wave PAW DFT in VASP 6.6.1, with the potentials In_d, Ga_d_GW, Zn, O and H, at 450 eV, in a periodic amorphous cell of about 72 metal atoms, made self-consistent at the one k-point (¼, ¼, ¼). Each run begins with a rough one in PBEsol, which in a charged cell gives a BRMIX warning, as it starts from neutral atoms. Every run is a single point at a structure that r²SCAN relaxed in our DFT code, in a cell that a learned potential had quenched. A defect's structure is a minimum from a search about one site. It needn't be the lowest there, nor its charge the stable one. The cell has one defect for about 100 O, and a uniform background cancels any charge. Its O are matched to the perfect film's by the least movement, which also names any vacant site, and a distance from the defect is from the nearest of that site and its H. r²SCAN and LAK are meta-GGAs, and HSE06 is a screened hybrid. A quadrupole coupling, as NMR sees it, is C_Q = eQV_zz/h, where V_zz is the largest principal value in size of the electric field gradient at the nucleus, with the atoms at rest and no spin. η is that tensor's asymmetry, from 0 to 1, and near 1 the sign of C_Q means little. Q is 2.85783 for ²H, −25.58 for ¹⁷O, 772 for ¹¹⁵In, 107 for ⁷¹Ga and 122 for ⁶⁷Zn, in mb (Pyykkö, Mol. Phys. 116, 1328, 2018), the last good to 8%. The cores are frozen, so their polarisation is left out. The atoms described are any H, any hydroxyl's O, the nearest metal to any H on metal and, where electrons are trapped, the nearby metal or pair of metals whose spheres gain most s electrons in r²SCAN. Beside an H, those must also match the metals that hold the electrons in our DFT code. If that leaves no O or no metal, the most changed one is added, which is that within 4 Å whose 1s level the defect moves most, up or down. In, Ga and Zn count as bonded to O within 2.65, 2.35 and 2.5 Å, and to H within 2.45, 2.2 and 2.25, and H to O within 1.3. Against PySCF's r²SCAN with all electrons in 11 small molecules, the gradients at In, Ga and Zn were on average 10 to 12% too small with the usual potentials, and 2 to 4% with semicore ones, which free the next s and p shells. With either they were about 4% too small at O, and 3% too large at H. In four cells of amorphous InGaZnO₄, semicore potentials raised In's by 10%, Ga's by 9% and Zn's by 4%. No value here is corrected for that. In five defects' cells with the usual potentials, a cutoff of 600 eV or four k-points moved an element's in r²SCAN by under 1% on average. No larger cell was tried, and no second code has repeated a film. Against seven measured couplings of Zn, Ga and O in crystalline oxides and hydroxides, r²SCAN's median miss was 20%, which misses our bar of 15%, LAK's 20% and HSE06's 18%. r²SCAN's were 20 to 26% too small at three Ga, 43% at the one Zn, and up to 17% too large at three O. With semicore potentials, which we tried afterwards, its median miss was 18%. We found none at In or H, or in a film. Sites with no such form, which can be most of them, give no value. Two sites that lead to one form count once, and a quantity is over those that have it in all its methods. The methods share their atoms, so they can agree on a difference that is only the sample's scatter."], "members": [{"member": "In:Ga:Zn = 1:0:1, cooled at 10 K/ps", "note": "Over 7 values, with a standard error of about 17. In 2, the form leaves a lasting rearrangement of the film. In 1, the form lies over another that a wider search found at its site.", "r²SCAN": 207.0, "LAK": 205.0, "HSE06": 216.0}, {"member": "In:Ga:Zn = 2:1:2, cooled at 10 K/ps", "note": "Over 4 values, with a standard error of about 52. In 1, the form leaves a lasting rearrangement of the film.", "r²SCAN": 321.0, "LAK": 317.0, "HSE06": 337.0}, {"member": "In:Ga:Zn = 1:1:1, cooled at 10 K/ps", "note": "Over 9 values, with a standard error of about 32. In 2, the form leaves a lasting rearrangement of the film. In 1, the form relaxes to another structure in HSE06.", "r²SCAN": 257.0, "LAK": 254.0, "HSE06": 268.0}], "agreement": {"margin": 74.0, "all methods": {"on_each_member's_sign": {"agree": 3, "disagree": 0}, "on_each_pair's_order": {"agree": 1, "disagree": 0, "too_close_to_tell": 2}}, "LAK against r²SCAN": {"on_each_member's_sign": {"agree": 3, "disagree": 0}, "on_each_pair's_order": {"agree": 1, "disagree": 0, "too_close_to_tell": 2}, "mean_difference": -3.0, "mean_absolute_difference_as_percent_of_the_mean_size": 1.1, "mean_absolute_difference_in_changes_between_members_as_percent_of_their_mean_size": 1.8}, "HSE06 against r²SCAN": {"on_each_member's_sign": {"agree": 3, "disagree": 0}, "on_each_pair's_order": {"agree": 1, "disagree": 0, "too_close_to_tell": 2}, "mean_difference": 12.0, "mean_absolute_difference_as_percent_of_the_mean_size": 4.6, "mean_absolute_difference_in_changes_between_members_as_percent_of_their_mean_size": 6.1}}}, {"quantity": "the mean over a film of the size of ¹¹⁵In's C_Q at the nearest metal to an H on metal at charge −1 (with two electrons trapped on metals), in MHz", "methods_and_checks": ["Plane-wave PAW DFT in VASP 6.6.1, with the potentials In_d, Ga_d_GW, Zn, O and H, at 450 eV, in a periodic amorphous cell of about 72 metal atoms, made self-consistent at the one k-point (¼, ¼, ¼). Each run begins with a rough one in PBEsol, which in a charged cell gives a BRMIX warning, as it starts from neutral atoms. Every run is a single point at a structure that r²SCAN relaxed in our DFT code, in a cell that a learned potential had quenched. A defect's structure is a minimum from a search about one site. It needn't be the lowest there, nor its charge the stable one. The cell has one defect for about 100 O, and a uniform background cancels any charge. Its O are matched to the perfect film's by the least movement, which also names any vacant site, and a distance from the defect is from the nearest of that site and its H. r²SCAN and LAK are meta-GGAs, and HSE06 is a screened hybrid. A quadrupole coupling, as NMR sees it, is C_Q = eQV_zz/h, where V_zz is the largest principal value in size of the electric field gradient at the nucleus, with the atoms at rest and no spin. η is that tensor's asymmetry, from 0 to 1, and near 1 the sign of C_Q means little. Q is 2.85783 for ²H, −25.58 for ¹⁷O, 772 for ¹¹⁵In, 107 for ⁷¹Ga and 122 for ⁶⁷Zn, in mb (Pyykkö, Mol. Phys. 116, 1328, 2018), the last good to 8%. The cores are frozen, so their polarisation is left out. The atoms described are any H, any hydroxyl's O, the nearest metal to any H on metal and, where electrons are trapped, the nearby metal or pair of metals whose spheres gain most s electrons in r²SCAN. Beside an H, those must also match the metals that hold the electrons in our DFT code. If that leaves no O or no metal, the most changed one is added, which is that within 4 Å whose 1s level the defect moves most, up or down. In, Ga and Zn count as bonded to O within 2.65, 2.35 and 2.5 Å, and to H within 2.45, 2.2 and 2.25, and H to O within 1.3. Against PySCF's r²SCAN with all electrons in 11 small molecules, the gradients at In, Ga and Zn were on average 10 to 12% too small with the usual potentials, and 2 to 4% with semicore ones, which free the next s and p shells. With either they were about 4% too small at O, and 3% too large at H. In four cells of amorphous InGaZnO₄, semicore potentials raised In's by 10%, Ga's by 9% and Zn's by 4%. No value here is corrected for that. In five defects' cells with the usual potentials, a cutoff of 600 eV or four k-points moved an element's in r²SCAN by under 1% on average. No larger cell was tried, and no second code has repeated a film. Against seven measured couplings of Zn, Ga and O in crystalline oxides and hydroxides, r²SCAN's median miss was 20%, which misses our bar of 15%, LAK's 20% and HSE06's 18%. r²SCAN's were 20 to 26% too small at three Ga, 43% at the one Zn, and up to 17% too large at three O. With semicore potentials, which we tried afterwards, its median miss was 18%. We found none at In or H, or in a film. Sites with no such form, which can be most of them, give no value. Two sites that lead to one form count once, and a quantity is over those that have it in all its methods. The methods share their atoms, so they can agree on a difference that is only the sample's scatter."], "members": [{"member": "In:Ga:Zn = 1:0:1, cooled at 10 K/ps", "note": "Over 5 values, with a standard error of about 65. In 5, the form is shallow in r²SCAN, and may ionise in a larger cell. In 5, the form is of a sort that in HSE06 is almost never as stable as charge +1, except in Ga-rich films with no In. In 1, the form relaxes to another structure in HSE06. In 2, the form lies over another that a wider search found at its site.", "r²SCAN": 253.0, "LAK": 251.0, "HSE06": 263.0}, {"member": "In:Ga:Zn = 2:1:2, cooled at 10 K/ps", "note": "Over 10 values, with a standard error of about 35. In 10, the form is of a sort that in HSE06 is almost never as stable as charge +1, except in Ga-rich films with no In. In 8, the form is shallow in r²SCAN, and may ionise in a larger cell. In 2, the form leaves a lasting rearrangement of the film. In 6, the form lies over another that a wider search found at its site. In 1, the form relaxes to another structure in HSE06.", "r²SCAN": 274.0, "LAK": 272.0, "HSE06": 287.0}, {"member": "In:Ga:Zn = 1:1:1, cooled at 10 K/ps", "note": "Over 16 values, with a standard error of about 23. In 9, the form is shallow in r²SCAN, and may ionise in a larger cell. In 13, the form lies over another that a wider search found at its site. In 16, the form is of a sort that in HSE06 is almost never as stable as charge +1, except in Ga-rich films with no In. In 2, the form leaves a lasting rearrangement of the film.", "r²SCAN": 295.0, "LAK": 292.0, "HSE06": 308.0}, {"member": "In:Ga:Zn = 1:2:1, cooled at 10 K/ps", "note": "Over 4 values, with a standard error of about 48. In 2, the form lies over another that a wider search found at its site. In 4, the form is of a sort that in HSE06 is almost never as stable as charge +1, except in Ga-rich films with no In. In 1, the form is shallow in r²SCAN, and may ionise in a larger cell.", "r²SCAN": 317.0, "LAK": 316.0, "HSE06": 333.0}], "agreement": {"margin": 92.0, "all methods": {"on_each_member's_sign": {"agree": 4, "disagree": 0}, "on_each_pair's_order": {"agree": 0, "disagree": 0, "too_close_to_tell": 6}}, "LAK against r²SCAN": {"on_each_member's_sign": {"agree": 4, "disagree": 0}, "on_each_pair's_order": {"agree": 0, "disagree": 0, "too_close_to_tell": 6}, "mean_difference": -2.0, "mean_absolute_difference_as_percent_of_the_mean_size": 0.7, "mean_absolute_difference_in_changes_between_members_as_percent_of_their_mean_size": null}, "HSE06 against r²SCAN": {"on_each_member's_sign": {"agree": 4, "disagree": 0}, "on_each_pair's_order": {"agree": 0, "disagree": 0, "too_close_to_tell": 6}, "mean_difference": 13.0, "mean_absolute_difference_as_percent_of_the_mean_size": 4.6, "mean_absolute_difference_in_changes_between_members_as_percent_of_their_mean_size": null}}}, {"quantity": "the mean over a film of the size of ¹⁷O's C_Q at the most changed O within 4 Å at charge +1, in MHz", "methods_and_checks": ["Plane-wave PAW DFT in VASP 6.6.1, with the potentials In_d, Ga_d_GW, Zn, O and H, at 450 eV, in a periodic amorphous cell of about 72 metal atoms, made self-consistent at the one k-point (¼, ¼, ¼). Each run begins with a rough one in PBEsol, which in a charged cell gives a BRMIX warning, as it starts from neutral atoms. Every run is a single point at a structure that r²SCAN relaxed in our DFT code, in a cell that a learned potential had quenched. A defect's structure is a minimum from a search about one site. It needn't be the lowest there, nor its charge the stable one. The cell has one defect for about 100 O, and a uniform background cancels any charge. Its O are matched to the perfect film's by the least movement, which also names any vacant site, and a distance from the defect is from the nearest of that site and its H. r²SCAN and LAK are meta-GGAs, and HSE06 is a screened hybrid. A quadrupole coupling, as NMR sees it, is C_Q = eQV_zz/h, where V_zz is the largest principal value in size of the electric field gradient at the nucleus, with the atoms at rest and no spin. η is that tensor's asymmetry, from 0 to 1, and near 1 the sign of C_Q means little. Q is 2.85783 for ²H, −25.58 for ¹⁷O, 772 for ¹¹⁵In, 107 for ⁷¹Ga and 122 for ⁶⁷Zn, in mb (Pyykkö, Mol. Phys. 116, 1328, 2018), the last good to 8%. The cores are frozen, so their polarisation is left out. The atoms described are any H, any hydroxyl's O, the nearest metal to any H on metal and, where electrons are trapped, the nearby metal or pair of metals whose spheres gain most s electrons in r²SCAN. Beside an H, those must also match the metals that hold the electrons in our DFT code. If that leaves no O or no metal, the most changed one is added, which is that within 4 Å whose 1s level the defect moves most, up or down. In, Ga and Zn count as bonded to O within 2.65, 2.35 and 2.5 Å, and to H within 2.45, 2.2 and 2.25, and H to O within 1.3. Against PySCF's r²SCAN with all electrons in 11 small molecules, the gradients at In, Ga and Zn were on average 10 to 12% too small with the usual potentials, and 2 to 4% with semicore ones, which free the next s and p shells. With either they were about 4% too small at O, and 3% too large at H. In four cells of amorphous InGaZnO₄, semicore potentials raised In's by 10%, Ga's by 9% and Zn's by 4%. No value here is corrected for that. In five defects' cells with the usual potentials, a cutoff of 600 eV or four k-points moved an element's in r²SCAN by under 1% on average. No larger cell was tried, and no second code has repeated a film. Against seven measured couplings of Zn, Ga and O in crystalline oxides and hydroxides, r²SCAN's median miss was 20%, which misses our bar of 15%, LAK's 20% and HSE06's 18%. r²SCAN's were 20 to 26% too small at three Ga, 43% at the one Zn, and up to 17% too large at three O. With semicore potentials, which we tried afterwards, its median miss was 18%. We found none at In or H, or in a film. Sites with no such form, which can be most of them, give no value. Two sites that lead to one form count once, and a quantity is over those that have it in all its methods. The methods share their atoms, so they can agree on a difference that is only the sample's scatter."], "members": [{"member": "In:Ga:Zn = 1:0:1, cooled at 10 K/ps", "note": "Over 21 values, with a standard error of about 0.22. In 5, the form leaves a lasting rearrangement of the film. In 1, the form lies over another that a wider search found at its site. In 1, the form relaxes to another structure in HSE06.", "r²SCAN": 2.93, "LAK": 2.78, "HSE06": 3.07}, {"member": "In:Ga:Zn = 2:1:2, cooled at 10 K/ps", "note": "Over 21 values, with a standard error of about 0.27. In 4, the form leaves a lasting rearrangement of the film. In 1, the form lies over another that a wider search found at its site.", "r²SCAN": 3.41, "LAK": 3.21, "HSE06": 3.56}, {"member": "In:Ga:Zn = 1:1:1, cooled at 10 K/ps", "note": "Over 48 values, with a standard error of about 0.22. In 10, the form leaves a lasting rearrangement of the film. In 4, the form lies over another that a wider search found at its site. In 2, the form relaxes to another structure in HSE06.", "r²SCAN": 3.58, "LAK": 3.36, "HSE06": 3.72}, {"member": "In:Ga:Zn = 1:2:1, cooled at 10 K/ps", "note": "Over 24 values, with a standard error of about 0.33. In 7, the form leaves a lasting rearrangement of the film. In 2, the form lies over another that a wider search found at its site.", "r²SCAN": 4.55, "LAK": 4.3, "HSE06": 4.7}, {"member": "In:Ga:Zn = 1:4:1, cooled at 10 K/ps", "note": "Over 24 values, with a standard error of about 0.24. In 1, the form leaves a lasting rearrangement of the film.", "r²SCAN": 4.87, "LAK": 4.58, "HSE06": 5.03}], "agreement": {"margin": 0.46, "all methods": {"on_each_member's_sign": {"agree": 5, "disagree": 0}, "on_each_pair's_order": {"agree": 7, "disagree": 0, "too_close_to_tell": 3}}, "LAK against r²SCAN": {"on_each_member's_sign": {"agree": 5, "disagree": 0}, "on_each_pair's_order": {"agree": 7, "disagree": 0, "too_close_to_tell": 3}, "mean_difference": -0.222, "mean_absolute_difference_as_percent_of_the_mean_size": 5.7, "mean_absolute_difference_in_changes_between_members_as_percent_of_their_mean_size": 6.6}, "HSE06 against r²SCAN": {"on_each_member's_sign": {"agree": 5, "disagree": 0}, "on_each_pair's_order": {"agree": 8, "disagree": 0, "too_close_to_tell": 2}, "mean_difference": 0.148, "mean_absolute_difference_as_percent_of_the_mean_size": 3.8, "mean_absolute_difference_in_changes_between_members_as_percent_of_their_mean_size": 1.0}}}, {"quantity": "the mean over a film of the size of ¹⁷O's C_Q at the most changed O within 4 Å at charge −1 (with two electrons trapped on metals), in MHz", "methods_and_checks": ["Plane-wave PAW DFT in VASP 6.6.1, with the potentials In_d, Ga_d_GW, Zn, O and H, at 450 eV, in a periodic amorphous cell of about 72 metal atoms, made self-consistent at the one k-point (¼, ¼, ¼). Each run begins with a rough one in PBEsol, which in a charged cell gives a BRMIX warning, as it starts from neutral atoms. Every run is a single point at a structure that r²SCAN relaxed in our DFT code, in a cell that a learned potential had quenched. A defect's structure is a minimum from a search about one site. It needn't be the lowest there, nor its charge the stable one. The cell has one defect for about 100 O, and a uniform background cancels any charge. Its O are matched to the perfect film's by the least movement, which also names any vacant site, and a distance from the defect is from the nearest of that site and its H. r²SCAN and LAK are meta-GGAs, and HSE06 is a screened hybrid. A quadrupole coupling, as NMR sees it, is C_Q = eQV_zz/h, where V_zz is the largest principal value in size of the electric field gradient at the nucleus, with the atoms at rest and no spin. η is that tensor's asymmetry, from 0 to 1, and near 1 the sign of C_Q means little. Q is 2.85783 for ²H, −25.58 for ¹⁷O, 772 for ¹¹⁵In, 107 for ⁷¹Ga and 122 for ⁶⁷Zn, in mb (Pyykkö, Mol. Phys. 116, 1328, 2018), the last good to 8%. The cores are frozen, so their polarisation is left out. The atoms described are any H, any hydroxyl's O, the nearest metal to any H on metal and, where electrons are trapped, the nearby metal or pair of metals whose spheres gain most s electrons in r²SCAN. Beside an H, those must also match the metals that hold the electrons in our DFT code. If that leaves no O or no metal, the most changed one is added, which is that within 4 Å whose 1s level the defect moves most, up or down. In, Ga and Zn count as bonded to O within 2.65, 2.35 and 2.5 Å, and to H within 2.45, 2.2 and 2.25, and H to O within 1.3. Against PySCF's r²SCAN with all electrons in 11 small molecules, the gradients at In, Ga and Zn were on average 10 to 12% too small with the usual potentials, and 2 to 4% with semicore ones, which free the next s and p shells. With either they were about 4% too small at O, and 3% too large at H. In four cells of amorphous InGaZnO₄, semicore potentials raised In's by 10%, Ga's by 9% and Zn's by 4%. No value here is corrected for that. In five defects' cells with the usual potentials, a cutoff of 600 eV or four k-points moved an element's in r²SCAN by under 1% on average. No larger cell was tried, and no second code has repeated a film. Against seven measured couplings of Zn, Ga and O in crystalline oxides and hydroxides, r²SCAN's median miss was 20%, which misses our bar of 15%, LAK's 20% and HSE06's 18%. r²SCAN's were 20 to 26% too small at three Ga, 43% at the one Zn, and up to 17% too large at three O. With semicore potentials, which we tried afterwards, its median miss was 18%. We found none at In or H, or in a film. Sites with no such form, which can be most of them, give no value. Two sites that lead to one form count once, and a quantity is over those that have it in all its methods. The methods share their atoms, so they can agree on a difference that is only the sample's scatter."], "members": [{"member": "In:Ga:Zn = 1:0:1, cooled at 10 K/ps", "note": "Over 18 values, with a standard error of about 0.18. In 17, the form is shallow in r²SCAN, and may ionise in a larger cell. In 18, the form is of a sort that in HSE06 is almost never as stable as charge +1, except in Ga-rich films with no In. In 2, the form relaxes to another structure in HSE06. In 8, the form lies over another that a wider search found at its site.", "r²SCAN": 3.02, "LAK": 2.86, "HSE06": 3.17}, {"member": "In:Ga:Zn = 2:1:2, cooled at 10 K/ps", "note": "Over 25 values, with a standard error of about 0.23. In 25, the form is of a sort that in HSE06 is almost never as stable as charge +1, except in Ga-rich films with no In. In 18, the form is shallow in r²SCAN, and may ionise in a larger cell. In 5, the form leaves a lasting rearrangement of the film. In 12, the form lies over another that a wider search found at its site. In 1, the form relaxes to another structure in HSE06.", "r²SCAN": 3.49, "LAK": 3.28, "HSE06": 3.65}, {"member": "In:Ga:Zn = 1:1:1, cooled at 10 K/ps", "note": "Over 66 values, with a standard error of about 0.15. In 13, the form leaves a lasting rearrangement of the film. In 44, the form lies over another that a wider search found at its site. In 66, the form is of a sort that in HSE06 is almost never as stable as charge +1, except in Ga-rich films with no In. In 36, the form is shallow in r²SCAN, and may ionise in a larger cell. In 2, the form relaxes to another structure in HSE06.", "r²SCAN": 3.83, "LAK": 3.6, "HSE06": 4.0}, {"member": "In:Ga:Zn = 1:2:1, cooled at 10 K/ps", "note": "Over 28 values, with a standard error of about 0.22. In 28, the form is of a sort that in HSE06 is almost never as stable as charge +1, except in Ga-rich films with no In. In 7, the form leaves a lasting rearrangement of the film. In 13, the form lies over another that a wider search found at its site. In 9, the form is shallow in r²SCAN, and may ionise in a larger cell. In 1, the form relaxes to another structure in HSE06.", "r²SCAN": 4.27, "LAK": 4.03, "HSE06": 4.42}, {"member": "In:Ga:Zn = 1:4:1, cooled at 10 K/ps", "note": "Over 26 values, with a standard error of about 0.28. In 13, the form lies over another that a wider search found at its site. In 26, the form is of a sort that in HSE06 is almost never as stable as charge +1, except in Ga-rich films with no In. In 4, the form leaves a lasting rearrangement of the film. In 6, the form is shallow in r²SCAN, and may ionise in a larger cell.", "r²SCAN": 4.5, "LAK": 4.24, "HSE06": 4.66}], "agreement": {"margin": 0.4, "all methods": {"on_each_member's_sign": {"agree": 5, "disagree": 0}, "on_each_pair's_order": {"agree": 8, "disagree": 0, "too_close_to_tell": 2}}, "LAK against r²SCAN": {"on_each_member's_sign": {"agree": 5, "disagree": 0}, "on_each_pair's_order": {"agree": 8, "disagree": 0, "too_close_to_tell": 2}, "mean_difference": -0.22, "mean_absolute_difference_as_percent_of_the_mean_size": 5.8, "mean_absolute_difference_in_changes_between_members_as_percent_of_their_mean_size": 6.1}, "HSE06 against r²SCAN": {"on_each_member's_sign": {"agree": 5, "disagree": 0}, "on_each_pair's_order": {"agree": 8, "disagree": 0, "too_close_to_tell": 2}, "mean_difference": 0.158, "mean_absolute_difference_as_percent_of_the_mean_size": 4.1, "mean_absolute_difference_in_changes_between_members_as_percent_of_their_mean_size": 1.3}}}, {"quantity": "the mean over a film of the size of ⁶⁷Zn's C_Q at a metal with a share of the trapped electrons at charge −1 (with two electrons trapped on metals), in MHz", "methods_and_checks": ["Plane-wave PAW DFT in VASP 6.6.1, with the potentials In_d, Ga_d_GW, Zn, O and H, at 450 eV, in a periodic amorphous cell of about 72 metal atoms, made self-consistent at the one k-point (¼, ¼, ¼). Each run begins with a rough one in PBEsol, which in a charged cell gives a BRMIX warning, as it starts from neutral atoms. Every run is a single point at a structure that r²SCAN relaxed in our DFT code, in a cell that a learned potential had quenched. A defect's structure is a minimum from a search about one site. It needn't be the lowest there, nor its charge the stable one. The cell has one defect for about 100 O, and a uniform background cancels any charge. Its O are matched to the perfect film's by the least movement, which also names any vacant site, and a distance from the defect is from the nearest of that site and its H. r²SCAN and LAK are meta-GGAs, and HSE06 is a screened hybrid. A quadrupole coupling, as NMR sees it, is C_Q = eQV_zz/h, where V_zz is the largest principal value in size of the electric field gradient at the nucleus, with the atoms at rest and no spin. η is that tensor's asymmetry, from 0 to 1, and near 1 the sign of C_Q means little. Q is 2.85783 for ²H, −25.58 for ¹⁷O, 772 for ¹¹⁵In, 107 for ⁷¹Ga and 122 for ⁶⁷Zn, in mb (Pyykkö, Mol. Phys. 116, 1328, 2018), the last good to 8%. The cores are frozen, so their polarisation is left out. The atoms described are any H, any hydroxyl's O, the nearest metal to any H on metal and, where electrons are trapped, the nearby metal or pair of metals whose spheres gain most s electrons in r²SCAN. Beside an H, those must also match the metals that hold the electrons in our DFT code. If that leaves no O or no metal, the most changed one is added, which is that within 4 Å whose 1s level the defect moves most, up or down. In, Ga and Zn count as bonded to O within 2.65, 2.35 and 2.5 Å, and to H within 2.45, 2.2 and 2.25, and H to O within 1.3. Against PySCF's r²SCAN with all electrons in 11 small molecules, the gradients at In, Ga and Zn were on average 10 to 12% too small with the usual potentials, and 2 to 4% with semicore ones, which free the next s and p shells. With either they were about 4% too small at O, and 3% too large at H. In four cells of amorphous InGaZnO₄, semicore potentials raised In's by 10%, Ga's by 9% and Zn's by 4%. No value here is corrected for that. In five defects' cells with the usual potentials, a cutoff of 600 eV or four k-points moved an element's in r²SCAN by under 1% on average. No larger cell was tried, and no second code has repeated a film. Against seven measured couplings of Zn, Ga and O in crystalline oxides and hydroxides, r²SCAN's median miss was 20%, which misses our bar of 15%, LAK's 20% and HSE06's 18%. r²SCAN's were 20 to 26% too small at three Ga, 43% at the one Zn, and up to 17% too large at three O. With semicore potentials, which we tried afterwards, its median miss was 18%. We found none at In or H, or in a film. Sites with no such form, which can be most of them, give no value. Two sites that lead to one form count once, and a quantity is over those that have it in all its methods. The methods share their atoms, so they can agree on a difference that is only the sample's scatter."], "members": [{"member": "In:Ga:Zn = 1:0:1, cooled at 10 K/ps", "note": "Over 7 values, with a standard error of about 4.1. In 6, the form is shallow in r²SCAN, and may ionise in a larger cell. In 7, the form is of a sort that in HSE06 is almost never as stable as charge +1, except in Ga-rich films with no In. In 3, the form lies over another that a wider search found at its site.", "r²SCAN": 20.4, "LAK": 21.0, "HSE06": 21.1}, {"member": "In:Ga:Zn = 2:1:2, cooled at 10 K/ps", "note": "Over 5 values, with a standard error of about 4.2. In 4, the form is shallow in r²SCAN, and may ionise in a larger cell. In 2, the form leaves a lasting rearrangement of the film. In 5, the form is of a sort that in HSE06 is almost never as stable as charge +1, except in Ga-rich films with no In. In 1, the form lies over another that a wider search found at its site.", "r²SCAN": 25.1, "LAK": 25.8, "HSE06": 26.0}, {"member": "In:Ga:Zn = 1:1:1, cooled at 10 K/ps", "note": "Over 27 values, with a standard error of about 1.9. In 7, the form leaves a lasting rearrangement of the film. In 17, the form lies over another that a wider search found at its site. In 27, the form is of a sort that in HSE06 is almost never as stable as charge +1, except in Ga-rich films with no In. In 13, the form is shallow in r²SCAN, and may ionise in a larger cell.", "r²SCAN": 21.5, "LAK": 22.1, "HSE06": 22.3}, {"member": "In:Ga:Zn = 1:2:1, cooled at 10 K/ps", "note": "Over 7 values, with a standard error of about 2.1. In 7, the form is of a sort that in HSE06 is almost never as stable as charge +1, except in Ga-rich films with no In. In 3, the form is shallow in r²SCAN, and may ionise in a larger cell. In 3, the form lies over another that a wider search found at its site.", "r²SCAN": 20.6, "LAK": 21.3, "HSE06": 21.3}, {"member": "In:Ga:Zn = 1:4:1, cooled at 10 K/ps", "note": "Over 4 values, with a standard error of about 5.8. In 1, the form is shallow in r²SCAN, and may ionise in a larger cell. In 4, the form is of a sort that in HSE06 is almost never as stable as charge +1, except in Ga-rich films with no In. In 1, the form leaves a lasting rearrangement of the film. In 2, the form lies over another that a wider search found at its site.", "r²SCAN": 21.4, "LAK": 21.8, "HSE06": 21.9}], "agreement": {"margin": 8.3, "all methods": {"on_each_member's_sign": {"agree": 5, "disagree": 0}, "on_each_pair's_order": {"agree": 0, "disagree": 0, "too_close_to_tell": 10}}, "LAK against r²SCAN": {"on_each_member's_sign": {"agree": 5, "disagree": 0}, "on_each_pair's_order": {"agree": 0, "disagree": 0, "too_close_to_tell": 10}, "mean_difference": 0.6, "mean_absolute_difference_as_percent_of_the_mean_size": 2.8, "mean_absolute_difference_in_changes_between_members_as_percent_of_their_mean_size": null}, "HSE06 against r²SCAN": {"on_each_member's_sign": {"agree": 5, "disagree": 0}, "on_each_pair's_order": {"agree": 0, "disagree": 0, "too_close_to_tell": 10}, "mean_difference": 0.72, "mean_absolute_difference_as_percent_of_the_mean_size": 3.3, "mean_absolute_difference_in_changes_between_members_as_percent_of_their_mean_size": null}}}, {"quantity": "the mean over a film of the size of ⁶⁷Zn's C_Q at the nearest metal to an H on metal at charge +1, in MHz", "methods_and_checks": ["Plane-wave PAW DFT in VASP 6.6.1, with the potentials In_d, Ga_d_GW, Zn, O and H, at 450 eV, in a periodic amorphous cell of about 72 metal atoms, made self-consistent at the one k-point (¼, ¼, ¼). Each run begins with a rough one in PBEsol, which in a charged cell gives a BRMIX warning, as it starts from neutral atoms. Every run is a single point at a structure that r²SCAN relaxed in our DFT code, in a cell that a learned potential had quenched. A defect's structure is a minimum from a search about one site. It needn't be the lowest there, nor its charge the stable one. The cell has one defect for about 100 O, and a uniform background cancels any charge. Its O are matched to the perfect film's by the least movement, which also names any vacant site, and a distance from the defect is from the nearest of that site and its H. r²SCAN and LAK are meta-GGAs, and HSE06 is a screened hybrid. A quadrupole coupling, as NMR sees it, is C_Q = eQV_zz/h, where V_zz is the largest principal value in size of the electric field gradient at the nucleus, with the atoms at rest and no spin. η is that tensor's asymmetry, from 0 to 1, and near 1 the sign of C_Q means little. Q is 2.85783 for ²H, −25.58 for ¹⁷O, 772 for ¹¹⁵In, 107 for ⁷¹Ga and 122 for ⁶⁷Zn, in mb (Pyykkö, Mol. Phys. 116, 1328, 2018), the last good to 8%. The cores are frozen, so their polarisation is left out. The atoms described are any H, any hydroxyl's O, the nearest metal to any H on metal and, where electrons are trapped, the nearby metal or pair of metals whose spheres gain most s electrons in r²SCAN. Beside an H, those must also match the metals that hold the electrons in our DFT code. If that leaves no O or no metal, the most changed one is added, which is that within 4 Å whose 1s level the defect moves most, up or down. In, Ga and Zn count as bonded to O within 2.65, 2.35 and 2.5 Å, and to H within 2.45, 2.2 and 2.25, and H to O within 1.3. Against PySCF's r²SCAN with all electrons in 11 small molecules, the gradients at In, Ga and Zn were on average 10 to 12% too small with the usual potentials, and 2 to 4% with semicore ones, which free the next s and p shells. With either they were about 4% too small at O, and 3% too large at H. In four cells of amorphous InGaZnO₄, semicore potentials raised In's by 10%, Ga's by 9% and Zn's by 4%. No value here is corrected for that. In five defects' cells with the usual potentials, a cutoff of 600 eV or four k-points moved an element's in r²SCAN by under 1% on average. No larger cell was tried, and no second code has repeated a film. Against seven measured couplings of Zn, Ga and O in crystalline oxides and hydroxides, r²SCAN's median miss was 20%, which misses our bar of 15%, LAK's 20% and HSE06's 18%. r²SCAN's were 20 to 26% too small at three Ga, 43% at the one Zn, and up to 17% too large at three O. With semicore potentials, which we tried afterwards, its median miss was 18%. We found none at In or H, or in a film. Sites with no such form, which can be most of them, give no value. Two sites that lead to one form count once, and a quantity is over those that have it in all its methods. The methods share their atoms, so they can agree on a difference that is only the sample's scatter."], "members": [{"member": "In:Ga:Zn = 1:0:1, cooled at 10 K/ps", "note": "Over 14 values, with a standard error of about 1.9. In 3, the form leaves a lasting rearrangement of the film. In 1, the form relaxes to another structure in HSE06.", "r²SCAN": 19.8, "LAK": 20.0, "HSE06": 20.5}, {"member": "In:Ga:Zn = 2:1:2, cooled at 10 K/ps", "note": "Over 8 values, with a standard error of about 1.5. In 2, the form leaves a lasting rearrangement of the film. In 1, the form lies over another that a wider search found at its site.", "r²SCAN": 21.3, "LAK": 21.7, "HSE06": 21.9}, {"member": "In:Ga:Zn = 1:1:1, cooled at 10 K/ps", "note": "Over 17 values, with a standard error of about 2.4. In 4, the form leaves a lasting rearrangement of the film. In 1, the form lies over another that a wider search found at its site. In 1, the form relaxes to another structure in HSE06.", "r²SCAN": 21.5, "LAK": 21.8, "HSE06": 22.2}, {"member": "In:Ga:Zn = 1:2:1, cooled at 10 K/ps", "note": "Over 4 values, with a standard error of about 4.6. In 2, the form leaves a lasting rearrangement of the film. In 2, the form lies over another that a wider search found at its site.", "r²SCAN": 21.2, "LAK": 21.5, "HSE06": 21.3}], "agreement": {"margin": 6.5, "all methods": {"on_each_member's_sign": {"agree": 4, "disagree": 0}, "on_each_pair's_order": {"agree": 0, "disagree": 0, "too_close_to_tell": 6}}, "LAK against r²SCAN": {"on_each_member's_sign": {"agree": 4, "disagree": 0}, "on_each_pair's_order": {"agree": 0, "disagree": 0, "too_close_to_tell": 6}, "mean_difference": 0.3, "mean_absolute_difference_as_percent_of_the_mean_size": 1.4, "mean_absolute_difference_in_changes_between_members_as_percent_of_their_mean_size": null}, "HSE06 against r²SCAN": {"on_each_member's_sign": {"agree": 4, "disagree": 0}, "on_each_pair's_order": {"agree": 0, "disagree": 0, "too_close_to_tell": 6}, "mean_difference": 0.525, "mean_absolute_difference_as_percent_of_the_mean_size": 2.5, "mean_absolute_difference_in_changes_between_members_as_percent_of_their_mean_size": null}}}, {"quantity": "the mean over a film of the size of ⁶⁷Zn's C_Q at the nearest metal to an H on metal at charge −1 (with two electrons trapped on metals), in MHz", "methods_and_checks": ["Plane-wave PAW DFT in VASP 6.6.1, with the potentials In_d, Ga_d_GW, Zn, O and H, at 450 eV, in a periodic amorphous cell of about 72 metal atoms, made self-consistent at the one k-point (¼, ¼, ¼). Each run begins with a rough one in PBEsol, which in a charged cell gives a BRMIX warning, as it starts from neutral atoms. Every run is a single point at a structure that r²SCAN relaxed in our DFT code, in a cell that a learned potential had quenched. A defect's structure is a minimum from a search about one site. It needn't be the lowest there, nor its charge the stable one. The cell has one defect for about 100 O, and a uniform background cancels any charge. Its O are matched to the perfect film's by the least movement, which also names any vacant site, and a distance from the defect is from the nearest of that site and its H. r²SCAN and LAK are meta-GGAs, and HSE06 is a screened hybrid. A quadrupole coupling, as NMR sees it, is C_Q = eQV_zz/h, where V_zz is the largest principal value in size of the electric field gradient at the nucleus, with the atoms at rest and no spin. η is that tensor's asymmetry, from 0 to 1, and near 1 the sign of C_Q means little. Q is 2.85783 for ²H, −25.58 for ¹⁷O, 772 for ¹¹⁵In, 107 for ⁷¹Ga and 122 for ⁶⁷Zn, in mb (Pyykkö, Mol. Phys. 116, 1328, 2018), the last good to 8%. The cores are frozen, so their polarisation is left out. The atoms described are any H, any hydroxyl's O, the nearest metal to any H on metal and, where electrons are trapped, the nearby metal or pair of metals whose spheres gain most s electrons in r²SCAN. Beside an H, those must also match the metals that hold the electrons in our DFT code. If that leaves no O or no metal, the most changed one is added, which is that within 4 Å whose 1s level the defect moves most, up or down. In, Ga and Zn count as bonded to O within 2.65, 2.35 and 2.5 Å, and to H within 2.45, 2.2 and 2.25, and H to O within 1.3. Against PySCF's r²SCAN with all electrons in 11 small molecules, the gradients at In, Ga and Zn were on average 10 to 12% too small with the usual potentials, and 2 to 4% with semicore ones, which free the next s and p shells. With either they were about 4% too small at O, and 3% too large at H. In four cells of amorphous InGaZnO₄, semicore potentials raised In's by 10%, Ga's by 9% and Zn's by 4%. No value here is corrected for that. In five defects' cells with the usual potentials, a cutoff of 600 eV or four k-points moved an element's in r²SCAN by under 1% on average. No larger cell was tried, and no second code has repeated a film. Against seven measured couplings of Zn, Ga and O in crystalline oxides and hydroxides, r²SCAN's median miss was 20%, which misses our bar of 15%, LAK's 20% and HSE06's 18%. r²SCAN's were 20 to 26% too small at three Ga, 43% at the one Zn, and up to 17% too large at three O. With semicore potentials, which we tried afterwards, its median miss was 18%. We found none at In or H, or in a film. Sites with no such form, which can be most of them, give no value. Two sites that lead to one form count once, and a quantity is over those that have it in all its methods. The methods share their atoms, so they can agree on a difference that is only the sample's scatter."], "members": [{"member": "In:Ga:Zn = 1:0:1, cooled at 10 K/ps", "note": "Over 12 values, with a standard error of about 3.9. In 11, the form is shallow in r²SCAN, and may ionise in a larger cell. In 5, the form lies over another that a wider search found at its site. In 12, the form is of a sort that in HSE06 is almost never as stable as charge +1, except in Ga-rich films with no In. In 1, the form relaxes to another structure in HSE06.", "r²SCAN": 22.5, "LAK": 22.9, "HSE06": 23.1}, {"member": "In:Ga:Zn = 2:1:2, cooled at 10 K/ps", "note": "Over 7 values, with a standard error of about 3.6. In 7, the form is of a sort that in HSE06 is almost never as stable as charge +1, except in Ga-rich films with no In. In 3, the form lies over another that a wider search found at its site. In 3, the form is shallow in r²SCAN, and may ionise in a larger cell.", "r²SCAN": 24.2, "LAK": 24.6, "HSE06": 24.8}, {"member": "In:Ga:Zn = 1:1:1, cooled at 10 K/ps", "note": "Over 24 values, with a standard error of about 1.3. In 10, the form is shallow in r²SCAN, and may ionise in a larger cell. In 24, the form is of a sort that in HSE06 is almost never as stable as charge +1, except in Ga-rich films with no In. In 14, the form lies over another that a wider search found at its site. In 4, the form leaves a lasting rearrangement of the film.", "r²SCAN": 19.4, "LAK": 19.7, "HSE06": 20.0}, {"member": "In:Ga:Zn = 1:2:1, cooled at 10 K/ps", "note": "Over 9 values, with a standard error of about 2.1. In 4, the form lies over another that a wider search found at its site. In 9, the form is of a sort that in HSE06 is almost never as stable as charge +1, except in Ga-rich films with no In. In 1, the form leaves a lasting rearrangement of the film. In 3, the form is shallow in r²SCAN, and may ionise in a larger cell.", "r²SCAN": 17.9, "LAK": 18.3, "HSE06": 18.6}, {"member": "In:Ga:Zn = 1:4:1, cooled at 10 K/ps", "note": "Over 6 values, with a standard error of about 4.6. In 2, the form is shallow in r²SCAN, and may ionise in a larger cell. In 4, the form lies over another that a wider search found at its site. In 6, the form is of a sort that in HSE06 is almost never as stable as charge +1, except in Ga-rich films with no In. In 1, the form leaves a lasting rearrangement of the film.", "r²SCAN": 21.2, "LAK": 21.6, "HSE06": 21.8}], "agreement": {"margin": 6.5, "all methods": {"on_each_member's_sign": {"agree": 5, "disagree": 0}, "on_each_pair's_order": {"agree": 0, "disagree": 0, "too_close_to_tell": 10}}, "LAK against r²SCAN": {"on_each_member's_sign": {"agree": 5, "disagree": 0}, "on_each_pair's_order": {"agree": 0, "disagree": 0, "too_close_to_tell": 10}, "mean_difference": 0.38, "mean_absolute_difference_as_percent_of_the_mean_size": 1.8, "mean_absolute_difference_in_changes_between_members_as_percent_of_their_mean_size": null}, "HSE06 against r²SCAN": {"on_each_member's_sign": {"agree": 5, "disagree": 0}, "on_each_pair's_order": {"agree": 0, "disagree": 0, "too_close_to_tell": 10}, "mean_difference": 0.62, "mean_absolute_difference_as_percent_of_the_mean_size": 2.9, "mean_absolute_difference_in_changes_between_members_as_percent_of_their_mean_size": null}}}, {"quantity": "the mean over a film of the size of ⁷¹Ga's C_Q at a metal with a share of the trapped electrons at charge −1 (with two electrons trapped on metals), in MHz", "methods_and_checks": ["Plane-wave PAW DFT in VASP 6.6.1, with the potentials In_d, Ga_d_GW, Zn, O and H, at 450 eV, in a periodic amorphous cell of about 72 metal atoms, made self-consistent at the one k-point (¼, ¼, ¼). Each run begins with a rough one in PBEsol, which in a charged cell gives a BRMIX warning, as it starts from neutral atoms. Every run is a single point at a structure that r²SCAN relaxed in our DFT code, in a cell that a learned potential had quenched. A defect's structure is a minimum from a search about one site. It needn't be the lowest there, nor its charge the stable one. The cell has one defect for about 100 O, and a uniform background cancels any charge. Its O are matched to the perfect film's by the least movement, which also names any vacant site, and a distance from the defect is from the nearest of that site and its H. r²SCAN and LAK are meta-GGAs, and HSE06 is a screened hybrid. A quadrupole coupling, as NMR sees it, is C_Q = eQV_zz/h, where V_zz is the largest principal value in size of the electric field gradient at the nucleus, with the atoms at rest and no spin. η is that tensor's asymmetry, from 0 to 1, and near 1 the sign of C_Q means little. Q is 2.85783 for ²H, −25.58 for ¹⁷O, 772 for ¹¹⁵In, 107 for ⁷¹Ga and 122 for ⁶⁷Zn, in mb (Pyykkö, Mol. Phys. 116, 1328, 2018), the last good to 8%. The cores are frozen, so their polarisation is left out. The atoms described are any H, any hydroxyl's O, the nearest metal to any H on metal and, where electrons are trapped, the nearby metal or pair of metals whose spheres gain most s electrons in r²SCAN. Beside an H, those must also match the metals that hold the electrons in our DFT code. If that leaves no O or no metal, the most changed one is added, which is that within 4 Å whose 1s level the defect moves most, up or down. In, Ga and Zn count as bonded to O within 2.65, 2.35 and 2.5 Å, and to H within 2.45, 2.2 and 2.25, and H to O within 1.3. Against PySCF's r²SCAN with all electrons in 11 small molecules, the gradients at In, Ga and Zn were on average 10 to 12% too small with the usual potentials, and 2 to 4% with semicore ones, which free the next s and p shells. With either they were about 4% too small at O, and 3% too large at H. In four cells of amorphous InGaZnO₄, semicore potentials raised In's by 10%, Ga's by 9% and Zn's by 4%. No value here is corrected for that. In five defects' cells with the usual potentials, a cutoff of 600 eV or four k-points moved an element's in r²SCAN by under 1% on average. No larger cell was tried, and no second code has repeated a film. Against seven measured couplings of Zn, Ga and O in crystalline oxides and hydroxides, r²SCAN's median miss was 20%, which misses our bar of 15%, LAK's 20% and HSE06's 18%. r²SCAN's were 20 to 26% too small at three Ga, 43% at the one Zn, and up to 17% too large at three O. With semicore potentials, which we tried afterwards, its median miss was 18%. We found none at In or H, or in a film. Sites with no such form, which can be most of them, give no value. Two sites that lead to one form count once, and a quantity is over those that have it in all its methods. The methods share their atoms, so they can agree on a difference that is only the sample's scatter."], "members": [{"member": "In:Ga:Zn = 2:1:2, cooled at 10 K/ps", "note": "Over 8 values, with a standard error of about 1.6. In 8, the form is of a sort that in HSE06 is almost never as stable as charge +1, except in Ga-rich films with no In. In 7, the form is shallow in r²SCAN, and may ionise in a larger cell. In 2, the form leaves a lasting rearrangement of the film. In 5, the form lies over another that a wider search found at its site. In 1, the form relaxes to another structure in HSE06.", "r²SCAN": 24.0, "LAK": 25.5, "HSE06": 25.1}, {"member": "In:Ga:Zn = 1:1:1, cooled at 10 K/ps", "note": "Over 36 values, with a standard error of about 1.2. In 6, the form leaves a lasting rearrangement of the film. In 28, the form lies over another that a wider search found at its site. In 36, the form is of a sort that in HSE06 is almost never as stable as charge +1, except in Ga-rich films with no In. In 15, the form is shallow in r²SCAN, and may ionise in a larger cell. In 1, the form relaxes to another structure in HSE06.", "r²SCAN": 21.0, "LAK": 22.0, "HSE06": 22.0}, {"member": "In:Ga:Zn = 1:2:1, cooled at 10 K/ps", "note": "Over 21 values, with a standard error of about 1.8. In 21, the form is of a sort that in HSE06 is almost never as stable as charge +1, except in Ga-rich films with no In. In 9, the form lies over another that a wider search found at its site. In 5, the form is shallow in r²SCAN, and may ionise in a larger cell. In 1, the form relaxes to another structure in HSE06. In 4, the form leaves a lasting rearrangement of the film.", "r²SCAN": 21.4, "LAK": 22.6, "HSE06": 22.3}, {"member": "In:Ga:Zn = 1:4:1, cooled at 10 K/ps", "note": "Over 31 values, with a standard error of about 1.7. In 13, the form lies over another that a wider search found at its site. In 31, the form is of a sort that in HSE06 is almost never as stable as charge +1, except in Ga-rich films with no In. In 5, the form leaves a lasting rearrangement of the film. In 5, the form is shallow in r²SCAN, and may ionise in a larger cell.", "r²SCAN": 24.5, "LAK": 25.8, "HSE06": 25.5}], "agreement": {"margin": 2.6, "all methods": {"on_each_member's_sign": {"agree": 4, "disagree": 0}, "on_each_pair's_order": {"agree": 3, "disagree": 0, "too_close_to_tell": 3}}, "LAK against r²SCAN": {"on_each_member's_sign": {"agree": 4, "disagree": 0}, "on_each_pair's_order": {"agree": 3, "disagree": 0, "too_close_to_tell": 3}, "mean_difference": 1.25, "mean_absolute_difference_as_percent_of_the_mean_size": 5.5, "mean_absolute_difference_in_changes_between_members_as_percent_of_their_mean_size": null}, "HSE06 against r²SCAN": {"on_each_member's_sign": {"agree": 4, "disagree": 0}, "on_each_pair's_order": {"agree": 3, "disagree": 0, "too_close_to_tell": 3}, "mean_difference": 1.0, "mean_absolute_difference_as_percent_of_the_mean_size": 4.4, "mean_absolute_difference_in_changes_between_members_as_percent_of_their_mean_size": null}}}, {"quantity": "the mean over a film of the size of ⁷¹Ga's C_Q at the nearest metal to an H on metal at charge +1, in MHz", "methods_and_checks": ["Plane-wave PAW DFT in VASP 6.6.1, with the potentials In_d, Ga_d_GW, Zn, O and H, at 450 eV, in a periodic amorphous cell of about 72 metal atoms, made self-consistent at the one k-point (¼, ¼, ¼). Each run begins with a rough one in PBEsol, which in a charged cell gives a BRMIX warning, as it starts from neutral atoms. Every run is a single point at a structure that r²SCAN relaxed in our DFT code, in a cell that a learned potential had quenched. A defect's structure is a minimum from a search about one site. It needn't be the lowest there, nor its charge the stable one. The cell has one defect for about 100 O, and a uniform background cancels any charge. Its O are matched to the perfect film's by the least movement, which also names any vacant site, and a distance from the defect is from the nearest of that site and its H. r²SCAN and LAK are meta-GGAs, and HSE06 is a screened hybrid. A quadrupole coupling, as NMR sees it, is C_Q = eQV_zz/h, where V_zz is the largest principal value in size of the electric field gradient at the nucleus, with the atoms at rest and no spin. η is that tensor's asymmetry, from 0 to 1, and near 1 the sign of C_Q means little. Q is 2.85783 for ²H, −25.58 for ¹⁷O, 772 for ¹¹⁵In, 107 for ⁷¹Ga and 122 for ⁶⁷Zn, in mb (Pyykkö, Mol. Phys. 116, 1328, 2018), the last good to 8%. The cores are frozen, so their polarisation is left out. The atoms described are any H, any hydroxyl's O, the nearest metal to any H on metal and, where electrons are trapped, the nearby metal or pair of metals whose spheres gain most s electrons in r²SCAN. Beside an H, those must also match the metals that hold the electrons in our DFT code. If that leaves no O or no metal, the most changed one is added, which is that within 4 Å whose 1s level the defect moves most, up or down. In, Ga and Zn count as bonded to O within 2.65, 2.35 and 2.5 Å, and to H within 2.45, 2.2 and 2.25, and H to O within 1.3. Against PySCF's r²SCAN with all electrons in 11 small molecules, the gradients at In, Ga and Zn were on average 10 to 12% too small with the usual potentials, and 2 to 4% with semicore ones, which free the next s and p shells. With either they were about 4% too small at O, and 3% too large at H. In four cells of amorphous InGaZnO₄, semicore potentials raised In's by 10%, Ga's by 9% and Zn's by 4%. No value here is corrected for that. In five defects' cells with the usual potentials, a cutoff of 600 eV or four k-points moved an element's in r²SCAN by under 1% on average. No larger cell was tried, and no second code has repeated a film. Against seven measured couplings of Zn, Ga and O in crystalline oxides and hydroxides, r²SCAN's median miss was 20%, which misses our bar of 15%, LAK's 20% and HSE06's 18%. r²SCAN's were 20 to 26% too small at three Ga, 43% at the one Zn, and up to 17% too large at three O. With semicore potentials, which we tried afterwards, its median miss was 18%. We found none at In or H, or in a film. Sites with no such form, which can be most of them, give no value. Two sites that lead to one form count once, and a quantity is over those that have it in all its methods. The methods share their atoms, so they can agree on a difference that is only the sample's scatter."], "members": [{"member": "In:Ga:Zn = 2:1:2, cooled at 10 K/ps", "note": "Over 9 values, with a standard error of about 2.3. In 1, the form leaves a lasting rearrangement of the film.", "r²SCAN": 15.3, "LAK": 15.3, "HSE06": 15.8}, {"member": "In:Ga:Zn = 1:1:1, cooled at 10 K/ps", "note": "Over 22 values, with a standard error of about 1.0. In 4, the form leaves a lasting rearrangement of the film. In 3, the form lies over another that a wider search found at its site.", "r²SCAN": 14.4, "LAK": 14.4, "HSE06": 14.9}, {"member": "In:Ga:Zn = 1:2:1, cooled at 10 K/ps", "note": "Over 18 values, with a standard error of about 2.0. In 4, the form leaves a lasting rearrangement of the film.", "r²SCAN": 20.8, "LAK": 20.8, "HSE06": 21.5}, {"member": "In:Ga:Zn = 1:4:1, cooled at 10 K/ps", "note": "Over 21 values, with a standard error of about 1.1.", "r²SCAN": 21.2, "LAK": 21.2, "HSE06": 22.0}], "agreement": {"margin": 3.3, "all methods": {"on_each_member's_sign": {"agree": 4, "disagree": 0}, "on_each_pair's_order": {"agree": 4, "disagree": 0, "too_close_to_tell": 2}}, "LAK against r²SCAN": {"on_each_member's_sign": {"agree": 4, "disagree": 0}, "on_each_pair's_order": {"agree": 4, "disagree": 0, "too_close_to_tell": 2}, "mean_difference": 0.0, "mean_absolute_difference_as_percent_of_the_mean_size": 0.0, "mean_absolute_difference_in_changes_between_members_as_percent_of_their_mean_size": 0.0}, "HSE06 against r²SCAN": {"on_each_member's_sign": {"agree": 4, "disagree": 0}, "on_each_pair's_order": {"agree": 4, "disagree": 0, "too_close_to_tell": 2}, "mean_difference": 0.625, "mean_absolute_difference_as_percent_of_the_mean_size": 3.5, "mean_absolute_difference_in_changes_between_members_as_percent_of_their_mean_size": 4.2}}}, {"quantity": "the mean over a film of the size of ⁷¹Ga's C_Q at the nearest metal to an H on metal at charge −1 (with two electrons trapped on metals), in MHz", "methods_and_checks": ["Plane-wave PAW DFT in VASP 6.6.1, with the potentials In_d, Ga_d_GW, Zn, O and H, at 450 eV, in a periodic amorphous cell of about 72 metal atoms, made self-consistent at the one k-point (¼, ¼, ¼). Each run begins with a rough one in PBEsol, which in a charged cell gives a BRMIX warning, as it starts from neutral atoms. Every run is a single point at a structure that r²SCAN relaxed in our DFT code, in a cell that a learned potential had quenched. A defect's structure is a minimum from a search about one site. It needn't be the lowest there, nor its charge the stable one. The cell has one defect for about 100 O, and a uniform background cancels any charge. Its O are matched to the perfect film's by the least movement, which also names any vacant site, and a distance from the defect is from the nearest of that site and its H. r²SCAN and LAK are meta-GGAs, and HSE06 is a screened hybrid. A quadrupole coupling, as NMR sees it, is C_Q = eQV_zz/h, where V_zz is the largest principal value in size of the electric field gradient at the nucleus, with the atoms at rest and no spin. η is that tensor's asymmetry, from 0 to 1, and near 1 the sign of C_Q means little. Q is 2.85783 for ²H, −25.58 for ¹⁷O, 772 for ¹¹⁵In, 107 for ⁷¹Ga and 122 for ⁶⁷Zn, in mb (Pyykkö, Mol. Phys. 116, 1328, 2018), the last good to 8%. The cores are frozen, so their polarisation is left out. The atoms described are any H, any hydroxyl's O, the nearest metal to any H on metal and, where electrons are trapped, the nearby metal or pair of metals whose spheres gain most s electrons in r²SCAN. Beside an H, those must also match the metals that hold the electrons in our DFT code. If that leaves no O or no metal, the most changed one is added, which is that within 4 Å whose 1s level the defect moves most, up or down. In, Ga and Zn count as bonded to O within 2.65, 2.35 and 2.5 Å, and to H within 2.45, 2.2 and 2.25, and H to O within 1.3. Against PySCF's r²SCAN with all electrons in 11 small molecules, the gradients at In, Ga and Zn were on average 10 to 12% too small with the usual potentials, and 2 to 4% with semicore ones, which free the next s and p shells. With either they were about 4% too small at O, and 3% too large at H. In four cells of amorphous InGaZnO₄, semicore potentials raised In's by 10%, Ga's by 9% and Zn's by 4%. No value here is corrected for that. In five defects' cells with the usual potentials, a cutoff of 600 eV or four k-points moved an element's in r²SCAN by under 1% on average. No larger cell was tried, and no second code has repeated a film. Against seven measured couplings of Zn, Ga and O in crystalline oxides and hydroxides, r²SCAN's median miss was 20%, which misses our bar of 15%, LAK's 20% and HSE06's 18%. r²SCAN's were 20 to 26% too small at three Ga, 43% at the one Zn, and up to 17% too large at three O. With semicore potentials, which we tried afterwards, its median miss was 18%. We found none at In or H, or in a film. Sites with no such form, which can be most of them, give no value. Two sites that lead to one form count once, and a quantity is over those that have it in all its methods. The methods share their atoms, so they can agree on a difference that is only the sample's scatter."], "members": [{"member": "In:Ga:Zn = 2:1:2, cooled at 10 K/ps", "note": "Over 7 values, with a standard error of about 1.8. In 7, the form is shallow in r²SCAN, and may ionise in a larger cell. In 3, the form leaves a lasting rearrangement of the film. In 3, the form lies over another that a wider search found at its site. In 7, the form is of a sort that in HSE06 is almost never as stable as charge +1, except in Ga-rich films with no In.", "r²SCAN": 19.6, "LAK": 19.7, "HSE06": 20.3}, {"member": "In:Ga:Zn = 1:1:1, cooled at 10 K/ps", "note": "Over 24 values, with a standard error of about 1.6. In 7, the form leaves a lasting rearrangement of the film. In 16, the form lies over another that a wider search found at its site. In 24, the form is of a sort that in HSE06 is almost never as stable as charge +1, except in Ga-rich films with no In. In 16, the form is shallow in r²SCAN, and may ionise in a larger cell. In 1, the form relaxes to another structure in HSE06.", "r²SCAN": 20.4, "LAK": 20.5, "HSE06": 20.9}, {"member": "In:Ga:Zn = 1:2:1, cooled at 10 K/ps", "note": "Over 15 values, with a standard error of about 1.9. In 15, the form is of a sort that in HSE06 is almost never as stable as charge +1, except in Ga-rich films with no In. In 6, the form leaves a lasting rearrangement of the film. In 7, the form lies over another that a wider search found at its site. In 5, the form is shallow in r²SCAN, and may ionise in a larger cell. In 1, the form relaxes to another structure in HSE06.", "r²SCAN": 19.6, "LAK": 19.6, "HSE06": 20.1}, {"member": "In:Ga:Zn = 1:4:1, cooled at 10 K/ps", "note": "Over 19 values, with a standard error of about 2.0. In 8, the form lies over another that a wider search found at its site. In 19, the form is of a sort that in HSE06 is almost never as stable as charge +1, except in Ga-rich films with no In. In 3, the form leaves a lasting rearrangement of the film. In 3, the form is shallow in r²SCAN, and may ionise in a larger cell.", "r²SCAN": 23.0, "LAK": 23.0, "HSE06": 23.5}], "agreement": {"margin": 2.8, "all methods": {"on_each_member's_sign": {"agree": 4, "disagree": 0}, "on_each_pair's_order": {"agree": 2, "disagree": 0, "too_close_to_tell": 4}}, "LAK against r²SCAN": {"on_each_member's_sign": {"agree": 4, "disagree": 0}, "on_each_pair's_order": {"agree": 2, "disagree": 0, "too_close_to_tell": 4}, "mean_difference": 0.05, "mean_absolute_difference_as_percent_of_the_mean_size": 0.2, "mean_absolute_difference_in_changes_between_members_as_percent_of_their_mean_size": null}, "HSE06 against r²SCAN": {"on_each_member's_sign": {"agree": 4, "disagree": 0}, "on_each_pair's_order": {"agree": 2, "disagree": 0, "too_close_to_tell": 4}, "mean_difference": 0.55, "mean_absolute_difference_as_percent_of_the_mean_size": 2.7, "mean_absolute_difference_in_changes_between_members_as_percent_of_their_mean_size": null}}}]}